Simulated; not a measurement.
{"formula": "PbTmInBr6", "space_group": "P-31c", "property": "effective masses", "method": {"name": "r²SCAN+rVV10 without spin–orbit coupling or phonons, as the bare bands' conductivity masses, averaged over each edge's carriers at 300 K", "program": "Our DFT code and BoltzTraP2 26.3.1", "known_error": "Without spin–orbit coupling, masses in compounds of Tl, Pb, Bi, Po or At can be far off, and in our tests on two lead chalcogenides were about four times the measured ones or more."}, "notes": ["A carrier's mass is the harmonic mean over directions.", "The distance to the next band is the least at one k-point, among the states within 0.1 eV of the edge.", "Spin–orbit coupling on its heavy atoms can change the masses markedly.", "Real 4f levels, which are left out, can lie within the gap, and then take the place of a band edge.", "The remaining notes are on the crystal's structure and ground state.", "Tm is calculated as trivalent, with its 4f electrons held in the core, so their moment and levels are left out. Its PAW file is pslibrary's, regenerated with an added f projector that was set by agreement with VASP.", "Tm's empty 4f level may really lie below the conduction band, and narrow the gap.", "The gap in r²SCAN+rVV10 is usually too narrow, unless a real 4f level lies inside it.", "With spin–orbit coupling a gap in r²SCAN+rVV10 is usually too narrow, so it needn't be nearer the real one than the gap without.", "The ground state's values with spin–orbit coupling are our DFT code's without it, plus the changes that VASP finds in r²SCAN, since our DFT code can't add it with our PAW files that hold 4f electrons in the core."], "caution": "The crystal's structure or ground state is in some doubt; see the notes after the results.", "structure": {"cell": {"a": 7.503, "c": 13.318}, "sites": [["Pb", "2c", "1/3", "2/3", 0.25], ["Tm", "2d", "2/3", "1/3", 0.25], ["In", "2b", 0, 0, 0], ["Br", "12i", 0.0266, 0.3789, 0.6287]], "relaxed_in": "r²SCAN+rVV10", "starting_structure": "a calculated one from the Alexandria database"}, "values": {"electron_mass_mₑ": 1.1, "electron_masses_by_direction_mₑ": {"in the ab plane": 0.9, "along c": 1.6}, "electron_density_of_states_mass_mₑ": 1.1, "effective_density_of_conduction_states_at_300_K_per_cm3": 3e+19, "conduction_bottom_at": "Γ", "distance_to_the_next_conduction_band_eV": 0.0, "hole_mass_mₑ": 1.8, "hole_masses_by_direction_mₑ": {"in the ab plane": 1.2, "along c": 24}, "hole_density_of_states_mass_mₑ": 2.3, "effective_density_of_valence_states_at_300_K_per_cm3": 8.7e+19, "valence_top_at": "Γ", "distance_to_the_next_valence_band_eV": 0.0}, "ground_state": {"method": "r²SCAN+rVV10", "program": "our DFT code", "energy_above_hull_meV_per_atom": 35, "magnetic_order_without_4f_moments": "none"}, "notes_on_the_results": {"notes": ["The remaining notes are on the crystal's structure and ground state.", "The ground state's band edges weren't searched for again with spin–orbit coupling, so its gap with that may be too wide."]}, "run_times": {"this_property": ["Our DFT code, r²SCAN+rVV10 single point with band energies, 5 runs (18 atoms, 18 k-points): from 19 s (bands at 18 k-points) to 74 s (bands at 320 k-points) on 16 vCPUs, summing to 2.9 min.", "Our DFT code, r²SCAN+rVV10 single point with band energies (18 atoms, 18 k-points, bands at 3 k-points): 22 s on 4 vCPUs (Intel Xeon).", "BoltzTraP2, band interpolation and Boltzmann transport (18 atoms, 8 bands, 317 irreducible k-points): 10 s on 4 vCPUs (AMD EPYC).", "Together these used 49 vCPU-minutes."]}}